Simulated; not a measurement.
{"formula": "La2TiO5", "space_group": "Pnma", "property": "point defect", "of": {"defect": "interstitial Ti"}, "method": {"name": "HSE06 supercell at one k-point, with the atoms held where r²SCAN left them after a search in PBEsol, and corrected for its size", "program": "VASP 6.6.1, with our DFT code for the band gap and the permittivities, and pydefect 0.10.1 for the correction", "known_error": "This sort of defect wasn't checked systematically, but donors' levels deeper than 0.1 eV were 0.3 eV from measured ones on average, and anion vacancies' 0.5 eV."}, "notes": ["Charges from +4 to −2 were calculated, in a supercell of 96 atoms whose images lie 11.0 Å apart. There, at one mean-value k-point, away from Γ, VASP relaxed 21 defect structures with PBEsol, and then, with r²SCAN, the best at each charge that the defect held. A relaxation stops, often at its first step in the second functional, once it is predicted to gain under 4 meV more in the first or 8 meV in the second, and that gain is counted. One that runs out of steps may have up to 50 meV left. The size correction (after Kumagai and Oba) uses a static permittivity of 15 to 72 by axis.", "Where Ti has a partly filled d or f shell, its levels are less sure, since its structures and spins come from semilocal functionals, and a hybrid too can misplace such a shell.", "Each charge's spin was chosen at a k-point that splits degenerate levels, and in PBEsol unless another came close there, so a higher one may be the true one. Only its likeliest places were calculated, so a lower one may have been missed. Only the nearest neighbours are listed, so longer bonds may be left out.", "In such a compound of Ti, HSE06's gap may be too wide as well as too narrow, and the levels' depths err with it.", "The remaining notes are on the crystal's structure and ground state.", "In a wide-gap oxide of Ti, V, Nb, Ta, Mo or W, the gap in r²SCAN is typically 0 to 15% below the measured edge of absorption, by our tests."], "caution": "Some of these results are doubtful; see the notes after them.", "structure": {"cell": {"a": 11.038, "b": 3.929, "c": 11.431}, "sites": [["La", "4c", 0.096, 0.25, 0.2157], ["La", "4c", 0.1364, 0.25, 0.5608], ["Ti", "4c", 0.1935, 0.25, 0.8722], ["O", "4c", 0.0385, 0.25, 0.8299], ["O", "4c", 0.2264, 0.25, 0.0337], ["O", "4c", 0.2618, 0.25, 0.3758], ["O", "4c", 0.2811, 0.25, 0.7298], ["O", "4c", 0.4915, 0.25, 0.102]], "relaxed_in": "r²SCAN", "starting_structure": "a measured one from the Crystallography Open Database"}, "values": {"host_band_gap_eV": 5.12, "stable_charges": null, "transition_levels": [{"charges": "+4/+3", "above_valence_band_eV": 2.88, "below_conduction_band_eV": 2.25}, {"charges": "+3/+2", "above_valence_band_eV": 3.3, "below_conduction_band_eV": 1.82}, {"charges": "+2/+1", "above_valence_band_eV": 4.08, "below_conduction_band_eV": 1.04}, {"charges": "+1/-1", "above_valence_band_eV": null, "below_conduction_band_eV": null}]}, "ground_state": {"method": "r²SCAN", "program": "our DFT code", "energy_above_hull_meV_per_atom": 0, "magnetic_order": "none"}, "notes_on_the_results": {"notes": ["VASP then ran HSE06 on six of the defect's structures and on the perfect cell, with the atoms held. Those are the states that were stable in r²SCAN or might become so, with any other spin that lay lowest in PBEsol but that neither of the two could hold, and the hybrid hasn't tested any other charge. The valence-band top is the perfect cell's highest level, moved by r²SCAN's step from its k-point to the true top, and the gap of 5.1 eV is HSE06's by our DFT code.", "The study in r²SCAN has these doubts. At a charge of −1, but for the move of the conduction-band bottom to HSE06's, electrons are bound hardly more deeply than in the perfect crystal, if at all, and may lie on the host. So that charge isn't counted. Whether a charge more negative than +1 is stable isn't known, since that turns on an energy that this method can't give. The hybrid ran only on its structures, so a level beside a charge of −1 isn't settled here either.", "As the Fermi level rises through the gap, the defect's charge seems to go from +4 to +3, then +2, then +1, then −1. (+4/+3) lies 2.88 eV above the valence-band top and 2.25 eV below the conduction-band bottom. (+3/+2) lies 3.30 eV above the valence-band top and 1.82 eV below the conduction-band bottom. (+2/+1) lies 4.08 eV above the valence-band top and 1.04 eV below the conduction-band bottom. (+1/−1) isn't settled, and came out 4.25 eV above the valence-band top and 0.87 eV below the conduction-band bottom. It takes more than one electron at once, but there the charge 0 lies 0.01 eV higher, so near that a negative U isn't shown.", "Counting from the valence-band top, the study from r²SCAN's energies, in the same gap, has (+4/+3) at 3.01 eV; (+3/+2) at 3.22 eV; (+2/+1) at 3.98 eV; (+1/−1) at 4.36 eV. Not all of that study's levels are settled.", "At a charge of +4, it has 4 O at 1.78 to 1.88 Å, and one O atom has moved 1.3 Å off its site. At a charge of +3, with one unpaired electron and 86% of the atoms' spin on one Ti, it has 5 O at 1.85 to 2.22 Å, and one O atom has moved 1.1 Å off its site. At a charge of +2, with two unpaired electrons and 76% of the atoms' spin on one Ti, it has 6 O at 2.01 to 2.28 Å. At a charge of +1, with one unpaired electron and 59% of the atoms' spin on one Ti, it has 5 O at 2.06 to 2.20 Å. At a charge of −1, with one unpaired electron and 90% of the atoms' spin on five Ti, it has 5 O at 2.00 to 2.19 Å.", "At a charge of 0, HSE06 leaves a force of 1.1 eV/Å, net of any in the perfect cell, on an atom of a localised state that misses being stable by 0.01 eV, so that state might gain up to some tenths of an eV by relaxing.", "In r²SCAN another spin lay about as low at a charge of +1. The hybrid may not have been run with that spin, so such a charge may be more stable than it seems here."]}, "run_times": {"this_property": ["Our DFT code, r²SCAN single point (32 atoms, 20 k-points): 21 s on 4 vCPUs (AMD EPYC).", "Our DFT code, HSE06 single point with band energies (32 atoms, 12 k-points, bands at 2 k-points): 4.9 min on 16 vCPUs (AMD EPYC).", "Our DFT code, r²SCAN single point with band energies (32 atoms, 48 k-points, bands at 4 k-points): 12 s on 16 vCPUs (AMD EPYC).", "Our DFT code, r²SCAN DFPT Γ-point phonons, permittivity and Born charges with their ground state (32 atoms, 20 k-points, further k-points of its own for the field's response): 1.9 min on 16 vCPUs (AMD EPYC).", "pydefect, finite-size charge corrections, 30 runs: 2 to 5 s each on 4 vCPUs, summing to 1.9 min.", "Its runs, timed or not, include those on the perfect crystal, and the semilocal search for the defect's structures."]}}